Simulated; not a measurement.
{"material": "amorphous Ga₀.₉B₀.₁O₁.₅ on GaN", "family": "amorphous insulators on GaN and silicon carbide", "design": {"channel": "GaN", "host": "Ga", "guest": "B", "share": 0.1, "nitrogen": 0}, "what": "one periodic stack of amorphous Ga₀.₉B₀.₁O₁.₅ and GaN(0001), with two interfaces", "formula": "Ga167B5H18N120O87", "method": "Quenched from the melt with the learned potential PET-MAD, and partly relaxed in r²SCAN with the channel's inner planes held. The barriers use this stack's line-up, HSE06 edges for the channel, and dielectric-dependent PBE0 edges for the vibrating glass. The channel is two mirrored halves, whose backs are capped with hydrogen and face each other across a gap.", "check_against_measurements": {"summary": "Barriers for holes were compared with 18 photoemission values from three groups, mostly of simple oxides on GaN. A change of insulator within one group's values was 0.63 eV off, against 1.03 eV for predicting no change, but among the metal oxides alone it was hardly better than predicting no change. Barriers for electrons failed the same check (1.6 eV off, no better than no change), and oxynitrides, the interface's own dipole and the other properties are unchecked.", "properties": {"barrier for holes": {"bar": "missed, with an error in a change of 0.63 eV, where 0.5 was allowed and predicting no change gives 1.03", "least_change_taken_as_resolved": "0.65 eV"}}, "failed": {"barrier for electrons": "an error in a change of 1.63 eV, against a bar of 0.50 and 1.60 for predicting no change"}}, "known_limit": "Against 12 measured cases on GaN and SiC, ten of this method's conduction edges were within about 0.8 eV, as often high as low. MgO's was about 3 eV too low, and that of an oxide of Al and Ti 1.5 eV too high. So a change in the barrier for electrons between insulators was no better than predicting none.", "caveats": ["By our own rule, a cell is partly crystallised if its cations' strongest Bragg peak is over half a perfect crystal's. Glassy ones have 0.15 to 0.4 of it, and some lie between.", "The hybrid's gaps of these glasses can miss those of real films by about 2 eV either way. Silica's is 9.9 eV against a measured 8.9 (Afanas'ev and Stesmans, 2000), and MgO's barriers on GaN are 2.3 eV for holes and 0.1 for electrons, against a measured 1.2 and 2.8 (Supardan and colleagues, 2019)."], "against_photoemission": "This very pair wasn't compared. In the check's Ga₂O₃ on GaN, the insulator's conduction edge over the channel's valence edge is 0.38 eV below one group's measured value, and the barrier for holes is within 0.1 eV of one group's measured value. This design may miss by another amount.", "quench_ps": 14.4, "partly_crystallised": false, "strongest_bragg_peak_of_the_cations": 0.146, "barriers_ev": {"electrons": 0.237, "holes": 1.737}, "r2scan_gap_at_one_k_point_ev": 2.294, "largest_force_left_ev_angstrom": 0.041, "structure_from_learned_potential": {"lattice_angstrom": [[9.567, 5.524, 0.0], [-9.567, 5.524, 0.0], [0.0, 0.0, 48.162]], "sites_fractional": [["Ga", 0.9994, 0.5006, 0.5825], ["Ga", 0.171, 0.8371, 0.5813], ["Ga", 0.997, 0.9975, 0.5835], ["Ga", 0.169, 0.3323, 0.5768], ["Ga", 0.3345, 0.6707, 0.582], ["Ga", 0.3395, 0.1666, 0.5841], ["Ga", 0.4983, 0.4964, 0.5846], ["Ga", 0.6684, 0.8343, 0.5839], ["Ga", 0.5063, 0.0029, 0.5821], ["Ga", 0.6721, 0.3348, 0.5802], ["Ga", 0.8369, 0.6697, 0.5837], ["Ga", 0.8336, 0.1632, 0.5802], ["N", 0.1656, 0.6667, 0.569], ["N", 0.3374, 0.0017, 0.569], ["N", 0.1714, 0.166, 0.5702], ["N", 0.3353, 0.5002, 0.5693], ["N", 0.5037, 0.8353, 0.5689], ["N", 0.5015, 0.3339, 0.5694], ["N", 0.6648, 0.6641, 0.5711], ["N", 0.8319, 0.9964, 0.568], ["N", 0.6699, 0.1678, 0.5675], ["N", 0.8368, 0.5035, 0.5685], ["N", 0.0038, 0.8362, 0.5689], ["N", 0.0029, 0.335, 0.5693], ["Ga", 0.1665, 0.6669, 0.5287], ["Ga", 0.3341, 0.0003, 0.5287], ["Ga", 0.1672, 0.1645, 0.5287], ["Ga", 0.3356, 0.5015, 0.5283], ["Ga", 0.5015, 0.8343, 0.5288], ["Ga", 0.4998, 0.3335, 0.529], ["Ga", 0.6666, 0.6665, 0.5298], ["Ga", 0.8326, 0.9984, 0.5284], ["Ga", 0.6663, 0.1663, 0.5279], ["Ga", 0.8339, 0.5012, 0.5285], ["Ga", 0.0001, 0.8334, 0.5289], ["Ga", 0.9992, 0.3339, 0.528], ["N", 0.0, 0.5, 0.5154], ["N", 0.1667, 0.8333, 0.5154], ["N", 0.0, 0.0, 0.5154], ["N", 0.1667, 0.3333, 0.5154], ["N", 0.3333, 0.6667, 0.5154], ["N", 0.3333, 0.1667, 0.5154], ["N", 0.5, 0.5, 0.5154], ["N", 0.6667, 0.8333, 0.5154], ["N", 0.5, 0.0, 0.5154], ["N", 0.6667, 0.3333, 0.5154], ["N", 0.8333, 0.6667, 0.5154], ["N", 0.8333, 0.1667, 0.5154], ["Ga", 0.0, 0.5, 0.4747], ["Ga", 0.1667, 0.8333, 0.4747], ["Ga", 0.0, 0.0, 0.4747], ["Ga", 0.1667, 0.3333, 0.4747], ["Ga", 0.3333, 0.6667, 0.4747], ["Ga", 0.3333, 0.1667, 0.4747], ["Ga", 0.5, 0.5, 0.4747], ["Ga", 0.6667, 0.8333, 0.4747], ["Ga", 0.5, 0.0, 0.4747], ["Ga", 0.6667, 0.3333, 0.4747], ["Ga", 0.8333, 0.6667, 0.4747], ["Ga", 0.8333, 0.1667, 0.4747], ["N", 0.1667, 0.6667, 0.4614], ["N", 0.3333, 1.0, 0.4614], ["N", 0.1667, 0.1667, 0.4614], ["N", 0.3333, 0.5, 0.4614], ["N", 0.5, 0.8333, 0.4614], ["N", 0.5, 0.3333, 0.4614], ["N", 0.6667, 0.6667, 0.4614], ["N", 0.8333, 1.0, 0.4614], ["N", 0.6667, 0.1667, 0.4614], ["N", 0.8333, 0.5, 0.4614], ["N", 0.0, 0.8333, 0.4614], ["N", 1.0, 0.3333, 0.4614], ["Ga", 0.1667, 0.6667, 0.4208], ["Ga", 0.3333, 1.0, 0.4208], ["Ga", 0.1667, 0.1667, 0.4208], ["Ga", 0.3333, 0.5, 0.4208], ["Ga", 0.5, 0.8333, 0.4208], ["Ga", 0.5, 0.3333, 0.4208], ["Ga", 0.6667, 0.6667, 0.4208], ["Ga", 0.8333, 1.0, 0.4208], ["Ga", 0.6667, 0.1667, 0.4208], ["Ga", 0.8333, 0.5, 0.4208], ["Ga", 0.0, 0.8333, 0.4208], ["Ga", 1.0, 0.3333, 0.4208], ["N", 0.0, 0.5, 0.4075], ["N", 0.1667, 0.8333, 0.4075], ["N", 0.0, 0.0, 0.4075], ["N", 0.1667, 0.3333, 0.4075], ["N", 0.3333, 0.6667, 0.4075], ["N", 0.3333, 0.1667, 0.4075], ["N", 0.5, 0.5, 0.4075], ["N", 0.6667, 0.8333, 0.4075], ["N", 0.5, 0.0, 0.4075], ["N", 0.6667, 0.3333, 0.4075], ["N", 0.8333, 0.6667, 0.4075], ["N", 0.8333, 0.1667, 0.4075], ["Ga", 0.0, 0.5, 0.3669], ["Ga", 0.1667, 0.8333, 0.3669], ["Ga", 0.0, 0.0, 0.3669], ["Ga", 0.1667, 0.3333, 0.3669], ["Ga", 0.3333, 0.6667, 0.3669], ["Ga", 0.3333, 0.1667, 0.3669], ["Ga", 0.5, 0.5, 0.3669], ["Ga", 0.6667, 0.8333, 0.3669], ["Ga", 0.5, 0.0, 0.3669], ["Ga", 0.6667, 0.3333, 0.3669], ["Ga", 0.8333, 0.6667, 0.3669], ["Ga", 0.8333, 0.1667, 0.3669], ["N", 0.1667, 0.6667, 0.3536], ["N", 0.3333, 1.0, 0.3536], ["N", 0.1667, 0.1667, 0.3536], ["N", 0.3333, 0.5, 0.3536], ["N", 0.5, 0.8333, 0.3536], ["N", 0.5, 0.3333, 0.3536], ["N", 0.6667, 0.6667, 0.3536], ["N", 0.8333, 1.0, 0.3536], ["N", 0.6667, 0.1667, 0.3536], ["N", 0.8333, 0.5, 0.3536], ["N", 0.0, 0.8333, 0.3536], ["N", 1.0, 0.3333, 0.3536], ["H", 0.3333, 1.0, 0.3324], ["H", 0.1667, 0.1667, 0.3324], ["H", 0.3333, 0.5, 0.3324], ["H", 0.5, 0.8333, 0.3324], ["H", 0.6667, 0.6667, 0.3324], ["H", 0.6667, 0.1667, 0.3324], ["H", 0.8333, 0.5, 0.3324], ["H", 0.0, 0.8333, 0.3324], ["H", 1.0, 0.3333, 0.3324], ["Ga", 0.0009, 0.4992, 0.0064], ["Ga", 0.1637, 0.8304, 0.9995], ["Ga", 0.0034, 0.0043, 0.0005], ["Ga", 0.1652, 0.3296, 0.9999], ["Ga", 0.3391, 0.6639, 0.0001], ["Ga", 0.3304, 0.1639, 0.9985], ["Ga", 0.4957, 0.4975, 0.0002], ["Ga", 0.6668, 0.8338, 0.0009], ["Ga", 0.4955, 0.9959, 0.9976], ["Ga", 0.6629, 0.3336, 0.999], ["Ga", 0.8323, 0.6686, 0.0009], ["Ga", 0.8289, 0.1657, 0.9969], ["N", 0.1701, 0.6645, 0.0132], ["N", 0.3326, 0.9985, 0.0126], ["N", 0.1684, 0.1658, 0.0141], ["N", 0.3298, 0.4951, 0.0142], ["N", 0.5008, 0.8361, 0.0135], ["N", 0.4969, 0.3298, 0.013], ["N", 0.6636, 0.6649, 0.0139], ["N", 0.8349, 0.0043, 0.013], ["N", 0.6612, 0.1651, 0.0117], ["N", 0.8332, 0.5007, 0.0132], ["N", 0.9985, 0.8333, 0.0136], ["N", 0.9961, 0.33, 0.0131], ["Ga", 0.1691, 0.6682, 0.0543], ["Ga", 0.3343, 0.0007, 0.0531], ["Ga", 0.1675, 0.1664, 0.0539], ["Ga", 0.333, 0.4992, 0.0539], ["Ga", 0.5005, 0.8347, 0.0537], ["Ga", 0.499, 0.3322, 0.0534], ["Ga", 0.6657, 0.6665, 0.054], ["Ga", 0.8339, 0.0011, 0.0534], ["Ga", 0.6656, 0.1658, 0.0526], ["Ga", 0.8317, 0.4999, 0.0544], ["Ga", 0.0001, 0.8339, 0.0538], ["Ga", 0.9993, 0.3306, 0.0541], ["N", 0.0, 0.5, 0.0672], ["N", 0.1667, 0.8333, 0.0672], ["N", 0.0, 0.0, 0.0672], ["N", 0.1667, 0.3333, 0.0672], ["N", 0.3333, 0.6667, 0.0672], ["N", 0.3333, 0.1667, 0.0672], ["N", 0.5, 0.5, 0.0672], ["N", 0.6667, 0.8333, 0.0672], ["N", 0.5, 0.0, 0.0672], ["N", 0.6667, 0.3333, 0.0672], ["N", 0.8333, 0.6667, 0.0672], ["N", 0.8333, 0.1667, 0.0672], ["Ga", 0.0, 0.5, 0.1079], ["Ga", 0.1667, 0.8333, 0.1079], ["Ga", 0.0, 0.0, 0.1079], ["Ga", 0.1667, 0.3333, 0.1079], ["Ga", 0.3333, 0.6667, 0.1079], ["Ga", 0.3333, 0.1667, 0.1079], ["Ga", 0.5, 0.5, 0.1079], ["Ga", 0.6667, 0.8333, 0.1079], ["Ga", 0.5, 0.0, 0.1079], ["Ga", 0.6667, 0.3333, 0.1079], ["Ga", 0.8333, 0.6667, 0.1079], ["Ga", 0.8333, 0.1667, 0.1079], ["N", 0.1667, 0.6667, 0.1211], ["N", 0.3333, 1.0, 0.1211], ["N", 0.1667, 0.1667, 0.1211], ["N", 0.3333, 0.5, 0.1211], ["N", 0.5, 0.8333, 0.1211], ["N", 0.5, 0.3333, 0.1211], ["N", 0.6667, 0.6667, 0.1211], ["N", 0.8333, 1.0, 0.1211], ["N", 0.6667, 0.1667, 0.1211], ["N", 0.8333, 0.5, 0.1211], ["N", 0.0, 0.8333, 0.1211], ["N", 1.0, 0.3333, 0.1211], ["Ga", 0.1667, 0.6667, 0.1618], ["Ga", 0.3333, 1.0, 0.1618], ["Ga", 0.1667, 0.1667, 0.1618], ["Ga", 0.3333, 0.5, 0.1618], ["Ga", 0.5, 0.8333, 0.1618], ["Ga", 0.5, 0.3333, 0.1618], ["Ga", 0.6667, 0.6667, 0.1618], ["Ga", 0.8333, 1.0, 0.1618], ["Ga", 0.6667, 0.1667, 0.1618], ["Ga", 0.8333, 0.5, 0.1618], ["Ga", 0.0, 0.8333, 0.1618], ["Ga", 1.0, 0.3333, 0.1618], ["N", 0.0, 0.5, 0.1751], ["N", 0.1667, 0.8333, 0.1751], ["N", 0.0, 0.0, 0.1751], ["N", 0.1667, 0.3333, 0.1751], ["N", 0.3333, 0.6667, 0.1751], ["N", 0.3333, 0.1667, 0.1751], ["N", 0.5, 0.5, 0.1751], ["N", 0.6667, 0.8333, 0.1751], ["N", 0.5, 0.0, 0.1751], ["N", 0.6667, 0.3333, 0.1751], ["N", 0.8333, 0.6667, 0.1751], ["N", 0.8333, 0.1667, 0.1751], ["Ga", 0.0, 0.5, 0.2157], ["Ga", 0.1667, 0.8333, 0.2157], ["Ga", 0.0, 0.0, 0.2157], ["Ga", 0.1667, 0.3333, 0.2157], ["Ga", 0.3333, 0.6667, 0.2157], ["Ga", 0.3333, 0.1667, 0.2157], ["Ga", 0.5, 0.5, 0.2157], ["Ga", 0.6667, 0.8333, 0.2157], ["Ga", 0.5, 0.0, 0.2157], ["Ga", 0.6667, 0.3333, 0.2157], ["Ga", 0.8333, 0.6667, 0.2157], ["Ga", 0.8333, 0.1667, 0.2157], ["N", 0.1667, 0.6667, 0.229], ["N", 0.3333, 1.0, 0.229], ["N", 0.1667, 0.1667, 0.229], ["N", 0.3333, 0.5, 0.229], ["N", 0.5, 0.8333, 0.229], ["N", 0.5, 0.3333, 0.229], ["N", 0.6667, 0.6667, 0.229], ["N", 0.8333, 1.0, 0.229], ["N", 0.6667, 0.1667, 0.229], ["N", 0.8333, 0.5, 0.229], ["N", 0.0, 0.8333, 0.229], ["N", 1.0, 0.3333, 0.229], ["H", 0.3333, 1.0, 0.2502], ["H", 0.1667, 0.1667, 0.2502], ["H", 0.3333, 0.5, 0.2502], ["H", 0.5, 0.8333, 0.2502], ["H", 0.6667, 0.6667, 0.2502], ["H", 0.6667, 0.1667, 0.2502], ["H", 0.8333, 0.5, 0.2502], ["H", 0.0, 0.8333, 0.2502], ["H", 1.0, 0.3333, 0.2502], ["Ga", 0.2918, 0.9621, 0.9451], ["O", 0.7203, 0.2404, 0.8089], ["O", 0.4068, 0.2213, 0.8816], ["O", 0.662, 0.8664, 0.6913], ["Ga", 0.3543, 0.8542, 0.6968], ["Ga", 0.6994, 0.1851, 0.6391], ["O", 0.7052, 0.1497, 0.7553], ["O", 0.4558, 0.1671, 0.7763], ["Ga", 0.3233, 0.3689, 0.8209], ["O", 0.9051, 0.4381, 0.9213], ["Ga", 0.0426, 0.0911, 0.8006], ["O", 0.438, 0.9281, 0.8803], ["Ga", 0.4146, 0.5482, 0.936], ["O", 0.2336, 0.6797, 0.7726], ["O", 0.9744, 0.3594, 0.7774], ["O", 0.9185, 0.6425, 0.8229], ["O", 0.8464, 0.9142, 0.8681], ["O", 0.3939, 0.4585, 0.7149], ["O", 0.9646, 0.0681, 0.6712], ["O", 0.6371, 0.1936, 0.9099], ["Ga", 0.786, 0.9834, 0.8402], ["Ga", 0.1758, 0.82, 0.7635], ["B", 0.6034, 0.9455, 0.6802], ["Ga", 0.848, 0.8537, 0.9492], ["Ga", 0.3435, 0.1782, 0.7455], ["O", 0.5858, 0.2227, 0.663], ["O", 0.4718, 0.4479, 0.6224], ["O", 0.9298, 0.5883, 0.8831], ["O", 0.4662, 0.9625, 0.958], ["O", 0.184, 0.0073, 0.756], ["O", 0.3005, 0.1309, 0.9599], ["O", 0.6806, 0.3702, 0.9611], ["O", 0.2061, 0.4386, 0.8104], ["O", 0.9013, 0.1796, 0.7149], ["O", 0.3671, 0.1585, 0.6223], ["Ga", 0.1431, 0.2165, 0.6803], ["O", 0.1769, 0.1509, 0.7135], ["O", 0.6049, 0.636, 0.9208], ["Ga", 0.2745, 0.2799, 0.8882], ["O", 0.654, 0.9187, 0.9125], ["Ga", 0.9042, 0.2858, 0.8121], ["O", 0.9787, 0.6942, 0.7587], ["O", 0.1853, 0.8522, 0.621], ["O", 0.2516, 0.481, 0.747], ["O", 0.7068, 0.5784, 0.7225], ["O", 0.319, 0.8709, 0.7362], ["Ga", 0.3333, 0.0775, 0.8054], ["O", 0.5155, 0.0221, 0.6202], ["O", 0.8904, 0.3533, 0.6591], ["O", 0.7519, 0.4486, 0.77], ["O", 0.2974, 0.6731, 0.7068], ["Ga", 0.0169, 0.9509, 0.8891], ["O", 0.0011, 0.1286, 0.7652], ["O", 0.5015, 0.5082, 0.8212], ["O", 0.8101, 0.1803, 0.96], ["O", 0.7166, 0.4775, 0.9092], ["O", 0.2379, 0.1814, 0.8103], ["Ga", 0.8356, 0.9994, 0.7], ["O", 0.7282, 0.6981, 0.7794], ["O", 0.6818, 0.3302, 0.618], ["Ga", 0.0182, 0.7111, 0.6351], ["O", 0.0054, 0.603, 0.6648], ["Ga", 0.3703, 0.7268, 0.7443], ["O", 0.2863, 0.3188, 0.6563], ["O", 0.9318, 0.1415, 0.8219], ["O", 0.4714, 0.8538, 0.6653], ["Ga", 0.4982, 0.1303, 0.6937], ["O", 0.4883, 0.2518, 0.7184], ["Ga", 0.5929, 0.3154, 0.8907], ["Ga", 0.6975, 0.7862, 0.8952], ["B", 0.3315, 0.4226, 0.7415], ["O", 0.8268, 0.1593, 0.6177], ["B", 0.4163, 0.4428, 0.6519], ["O", 0.9613, 0.9116, 0.8103], ["O", 0.1552, 0.3135, 0.9631], ["O", 0.6672, 0.842, 0.6229], ["Ga", 0.1717, 0.183, 0.9437], ["Ga", 0.8862, 0.2055, 0.7522], ["O", 0.9982, 0.5206, 0.6206], ["Ga", 0.3528, 0.9935, 0.6376], ["Ga", 0.3046, 0.5301, 0.6907], ["O", 0.2396, 0.355, 0.857], ["O", 0.5332, 0.7316, 0.7461], ["O", 0.1596, 0.8114, 0.9629], ["O", 0.7081, 0.0902, 0.858], ["Ga", 0.5684, 0.6876, 0.8293], ["O", 0.3231, 0.9839, 0.6764], ["O", 0.1159, 0.1295, 0.9046], ["Ga", 0.5206, 0.8325, 0.9437], ["Ga", 0.3973, 0.738, 0.8806], ["Ga", 0.0461, 0.0305, 0.7389], ["O", 0.4234, 0.5725, 0.6608], ["O", 0.689, 0.351, 0.8567], ["Ga", 0.1669, 0.4736, 0.8473], ["B", 0.8607, 0.506, 0.9052], ["Ga", 0.8461, 0.5385, 0.7364], ["O", 0.6532, 0.861, 0.8169], ["O", 0.9823, 0.0134, 0.6196], ["Ga", 0.4904, 0.7422, 0.6398], ["O", 0.6886, 0.8553, 0.9628], ["Ga", 0.8744, 0.5029, 0.8502], ["Ga", 0.9486, 0.3463, 0.6951], ["O", 0.0066, 0.0085, 0.9618], ["O", 0.1306, 0.9321, 0.8607], ["Ga", 0.8409, 0.0174, 0.6382], ["O", 0.55, 0.0025, 0.703], ["O", 0.3909, 0.6936, 0.9168], ["O", 0.2547, 0.6503, 0.8569], ["O", 0.8669, 0.8977, 0.7281], ["Ga", 0.5307, 0.3179, 0.6375], ["O", 0.532, 0.4319, 0.6675], ["O", 0.3375, 0.6716, 0.6186], ["O", 0.8754, 0.8294, 0.9127], ["O", 0.4098, 0.6663, 0.9657], ["O", 0.3181, 0.3742, 0.9199], ["Ga", 0.1616, 0.4933, 0.7776], ["Ga", 0.548, 0.4393, 0.7053], ["O", 0.8177, 0.6792, 0.9626], ["Ga", 0.6175, 0.1723, 0.8401], ["O", 0.5518, 0.7194, 0.8673], ["Ga", 0.056, 0.8397, 0.8272], ["Ga", 0.6218, 0.0374, 0.8927], ["O", 0.1279, 0.3802, 0.6878], ["Ga", 0.6986, 0.7379, 0.7446], ["O", 0.2372, 0.9627, 0.9099], ["O", 0.9777, 0.4162, 0.8402], ["O", 0.2055, 0.8873, 0.8021], ["Ga", 0.3206, 0.0084, 0.876], ["Ga", 0.766, 0.2891, 0.9407], ["Ga", 0.837, 0.6291, 0.7877], ["B", 0.9628, 0.486, 0.6484], ["O", 0.4988, 0.4764, 0.9627], ["O", 0.9075, 0.4336, 0.7214], ["O", 0.7139, 0.0561, 0.6632], ["O", 0.3506, 0.3382, 0.7586], ["O", 0.4268, 0.0839, 0.8379], ["Ga", 0.6522, 0.255, 0.7737], ["O", 0.8615, 0.6898, 0.6208], ["Ga", 0.6657, 0.5303, 0.944]]}, "structure_after_r2scan": {"lattice_angstrom": [[9.567, 5.524, 0.0], [-9.567, 5.524, 0.0], [0.0, 0.0, 48.162]], "sites_fractional": [["Ga", 0.9987, 0.4996, 0.5825], ["Ga", 0.1699, 0.8362, 0.5815], ["Ga", 0.9961, 0.9971, 0.5838], ["Ga", 0.1685, 0.3322, 0.5771], ["Ga", 0.3339, 0.6698, 0.582], ["Ga", 0.3386, 0.1661, 0.5842], ["Ga", 0.4971, 0.4955, 0.5848], ["Ga", 0.6674, 0.8335, 0.5841], ["Ga", 0.5051, 0.0022, 0.5823], ["Ga", 0.6715, 0.3344, 0.5805], ["Ga", 0.8359, 0.6689, 0.5838], ["Ga", 0.8324, 0.1624, 0.5804], ["N", 0.165, 0.6661, 0.5692], ["N", 0.3366, 0.0011, 0.5692], ["N", 0.1702, 0.1652, 0.5704], ["N", 0.335, 0.4999, 0.5694], ["N", 0.5032, 0.8352, 0.569], ["N", 0.5008, 0.3334, 0.5696], ["N", 0.6641, 0.6635, 0.5712], ["N", 0.8313, 0.996, 0.5682], ["N", 0.6689, 0.1671, 0.5678], ["N", 0.8361, 0.5028, 0.5686], ["N", 0.003, 0.8356, 0.5691], ["N", 0.0018, 0.3339, 0.5694], ["Ga", 0.1664, 0.6669, 0.5288], ["Ga", 0.334, 0.0002, 0.5288], ["Ga", 0.1671, 0.1644, 0.5288], ["Ga", 0.3355, 0.5015, 0.5284], ["Ga", 0.5016, 0.8345, 0.5289], ["Ga", 0.4998, 0.3335, 0.5291], ["Ga", 0.6665, 0.6664, 0.5299], ["Ga", 0.8325, 0.9983, 0.5285], ["Ga", 0.6662, 0.1663, 0.5281], ["Ga", 0.8338, 0.5012, 0.5286], ["Ga", 0.0001, 0.8334, 0.529], ["Ga", 0.9991, 0.3338, 0.5281], ["N", 0.0, 0.5, 0.5154], ["N", 0.1667, 0.8333, 0.5154], ["N", 0.0, 0.0, 0.5154], ["N", 0.1667, 0.3333, 0.5154], ["N", 0.3333, 0.6667, 0.5154], ["N", 0.3333, 0.1667, 0.5154], ["N", 0.5, 0.5, 0.5154], ["N", 0.6667, 0.8333, 0.5154], ["N", 0.5, 0.0, 0.5154], ["N", 0.6667, 0.3333, 0.5154], ["N", 0.8333, 0.6667, 0.5154], ["N", 0.8333, 0.1667, 0.5154], ["Ga", 0.0, 0.5, 0.4747], ["Ga", 0.1667, 0.8333, 0.4747], ["Ga", 0.0, 0.0, 0.4747], ["Ga", 0.1667, 0.3333, 0.4747], ["Ga", 0.3333, 0.6667, 0.4747], ["Ga", 0.3333, 0.1667, 0.4747], ["Ga", 0.5, 0.5, 0.4747], ["Ga", 0.6667, 0.8333, 0.4747], ["Ga", 0.5, 0.0, 0.4747], ["Ga", 0.6667, 0.3333, 0.4747], ["Ga", 0.8333, 0.6667, 0.4747], ["Ga", 0.8333, 0.1667, 0.4747], ["N", 0.1667, 0.6667, 0.4614], ["N", 0.3333, 1.0, 0.4614], ["N", 0.1667, 0.1667, 0.4614], ["N", 0.3333, 0.5, 0.4614], ["N", 0.5, 0.8333, 0.4614], ["N", 0.5, 0.3333, 0.4614], ["N", 0.6667, 0.6667, 0.4614], ["N", 0.8333, 1.0, 0.4614], ["N", 0.6667, 0.1667, 0.4614], ["N", 0.8333, 0.5, 0.4614], ["N", 0.0, 0.8333, 0.4614], ["N", 1.0, 0.3333, 0.4614], ["Ga", 0.1667, 0.6667, 0.4208], ["Ga", 0.3333, 1.0, 0.4208], ["Ga", 0.1667, 0.1667, 0.4208], ["Ga", 0.3333, 0.5, 0.4208], ["Ga", 0.5, 0.8333, 0.4208], ["Ga", 0.5, 0.3333, 0.4208], ["Ga", 0.6667, 0.6667, 0.4208], ["Ga", 0.8333, 1.0, 0.4208], ["Ga", 0.6667, 0.1667, 0.4208], ["Ga", 0.8333, 0.5, 0.4208], ["Ga", 0.0, 0.8333, 0.4208], ["Ga", 1.0, 0.3333, 0.4208], ["N", 0.0, 0.5, 0.4075], ["N", 0.1667, 0.8333, 0.4075], ["N", 0.0, 0.0, 0.4075], ["N", 0.1667, 0.3333, 0.4075], ["N", 0.3333, 0.6667, 0.4075], ["N", 0.3333, 0.1667, 0.4075], ["N", 0.5, 0.5, 0.4075], ["N", 0.6667, 0.8333, 0.4075], ["N", 0.5, 0.0, 0.4075], ["N", 0.6667, 0.3333, 0.4075], ["N", 0.8333, 0.6667, 0.4075], ["N", 0.8333, 0.1667, 0.4075], ["Ga", 0.0, 0.5, 0.3669], ["Ga", 0.1667, 0.8333, 0.3669], ["Ga", 0.0, 0.0, 0.3669], ["Ga", 0.1667, 0.3333, 0.3669], ["Ga", 0.3333, 0.6667, 0.3669], ["Ga", 0.3333, 0.1667, 0.3669], ["Ga", 0.5, 0.5, 0.3669], ["Ga", 0.6667, 0.8333, 0.3669], ["Ga", 0.5, 0.0, 0.3669], ["Ga", 0.6667, 0.3333, 0.3669], ["Ga", 0.8333, 0.6667, 0.3669], ["Ga", 0.8333, 0.1667, 0.3669], ["N", 0.1667, 0.6667, 0.3536], ["N", 0.3333, 1.0, 0.3536], ["N", 0.1667, 0.1667, 0.3536], ["N", 0.3333, 0.5, 0.3536], ["N", 0.5, 0.8333, 0.3536], ["N", 0.5, 0.3333, 0.3536], ["N", 0.6667, 0.6667, 0.3536], ["N", 0.8333, 1.0, 0.3536], ["N", 0.6667, 0.1667, 0.3536], ["N", 0.8333, 0.5, 0.3536], ["N", 0.0, 0.8333, 0.3536], ["N", 1.0, 0.3333, 0.3536], ["H", 0.3333, 1.0, 0.3324], ["H", 0.1667, 0.1667, 0.3324], ["H", 0.3333, 0.5, 0.3324], ["H", 0.5, 0.8333, 0.3324], ["H", 0.6667, 0.6667, 0.3324], ["H", 0.6667, 0.1667, 0.3324], ["H", 0.8333, 0.5, 0.3324], ["H", 0.0, 0.8333, 0.3324], ["H", 1.0, 0.3333, 0.3324], ["Ga", 0.0008, 0.5002, 0.0063], ["Ga", 0.1634, 0.8313, 0.9997], ["Ga", 0.0028, 0.0052, 0.0007], ["Ga", 0.165, 0.3307, 0.0], ["Ga", 0.339, 0.6648, 0.0003], ["Ga", 0.3301, 0.1647, 0.9988], ["Ga", 0.4956, 0.4985, 0.0004], ["Ga", 0.6665, 0.8351, 0.0012], ["Ga", 0.495, 0.9969, 0.998], ["Ga", 0.6629, 0.3348, 0.9992], ["Ga", 0.832, 0.6696, 0.001], ["Ga", 0.8289, 0.1679, 0.9971], ["N", 0.1702, 0.6658, 0.0132], ["N", 0.3324, 0.9996, 0.0127], ["N", 0.1682, 0.1666, 0.0141], ["N", 0.33, 0.4963, 0.0142], ["N", 0.5007, 0.837, 0.0136], ["N", 0.4968, 0.3308, 0.013], ["N", 0.6635, 0.6662, 0.014], ["N", 0.8347, 0.0056, 0.013], ["N", 0.6611, 0.1663, 0.0118], ["N", 0.8332, 0.5019, 0.0132], ["N", 0.9984, 0.8344, 0.0136], ["N", 0.9965, 0.3311, 0.0132], ["Ga", 0.1691, 0.6683, 0.0543], ["Ga", 0.3343, 0.0009, 0.0532], ["Ga", 0.1675, 0.1665, 0.054], ["Ga", 0.333, 0.4993, 0.054], ["Ga", 0.5005, 0.8348, 0.0538], ["Ga", 0.4989, 0.3323, 0.0534], ["Ga", 0.6657, 0.6666, 0.054], ["Ga", 0.8338, 0.0014, 0.0534], ["Ga", 0.6654, 0.1659, 0.0527], ["Ga", 0.8317, 0.5001, 0.0544], ["Ga", 0.0, 0.834, 0.0538], ["Ga", 0.9994, 0.3308, 0.0541], ["N", 0.0, 0.5, 0.0672], ["N", 0.1667, 0.8333, 0.0672], ["N", 0.0, 0.0, 0.0672], ["N", 0.1667, 0.3333, 0.0672], ["N", 0.3333, 0.6667, 0.0672], ["N", 0.3333, 0.1667, 0.0672], ["N", 0.5, 0.5, 0.0672], ["N", 0.6667, 0.8333, 0.0672], ["N", 0.5, 0.0, 0.0672], ["N", 0.6667, 0.3333, 0.0672], ["N", 0.8333, 0.6667, 0.0672], ["N", 0.8333, 0.1667, 0.0672], ["Ga", 0.0, 0.5, 0.1079], ["Ga", 0.1667, 0.8333, 0.1079], ["Ga", 0.0, 0.0, 0.1079], ["Ga", 0.1667, 0.3333, 0.1079], ["Ga", 0.3333, 0.6667, 0.1079], ["Ga", 0.3333, 0.1667, 0.1079], ["Ga", 0.5, 0.5, 0.1079], ["Ga", 0.6667, 0.8333, 0.1079], ["Ga", 0.5, 0.0, 0.1079], ["Ga", 0.6667, 0.3333, 0.1079], ["Ga", 0.8333, 0.6667, 0.1079], ["Ga", 0.8333, 0.1667, 0.1079], ["N", 0.1667, 0.6667, 0.1211], ["N", 0.3333, 1.0, 0.1211], ["N", 0.1667, 0.1667, 0.1211], ["N", 0.3333, 0.5, 0.1211], ["N", 0.5, 0.8333, 0.1211], ["N", 0.5, 0.3333, 0.1211], ["N", 0.6667, 0.6667, 0.1211], ["N", 0.8333, 1.0, 0.1211], ["N", 0.6667, 0.1667, 0.1211], ["N", 0.8333, 0.5, 0.1211], ["N", 0.0, 0.8333, 0.1211], ["N", 1.0, 0.3333, 0.1211], ["Ga", 0.1667, 0.6667, 0.1618], ["Ga", 0.3333, 1.0, 0.1618], ["Ga", 0.1667, 0.1667, 0.1618], ["Ga", 0.3333, 0.5, 0.1618], ["Ga", 0.5, 0.8333, 0.1618], ["Ga", 0.5, 0.3333, 0.1618], ["Ga", 0.6667, 0.6667, 0.1618], ["Ga", 0.8333, 1.0, 0.1618], ["Ga", 0.6667, 0.1667, 0.1618], ["Ga", 0.8333, 0.5, 0.1618], ["Ga", 0.0, 0.8333, 0.1618], ["Ga", 1.0, 0.3333, 0.1618], ["N", 0.0, 0.5, 0.1751], ["N", 0.1667, 0.8333, 0.1751], ["N", 0.0, 0.0, 0.1751], ["N", 0.1667, 0.3333, 0.1751], ["N", 0.3333, 0.6667, 0.1751], ["N", 0.3333, 0.1667, 0.1751], ["N", 0.5, 0.5, 0.1751], ["N", 0.6667, 0.8333, 0.1751], ["N", 0.5, 0.0, 0.1751], ["N", 0.6667, 0.3333, 0.1751], ["N", 0.8333, 0.6667, 0.1751], ["N", 0.8333, 0.1667, 0.1751], ["Ga", 0.0, 0.5, 0.2157], ["Ga", 0.1667, 0.8333, 0.2157], ["Ga", 0.0, 0.0, 0.2157], ["Ga", 0.1667, 0.3333, 0.2157], ["Ga", 0.3333, 0.6667, 0.2157], ["Ga", 0.3333, 0.1667, 0.2157], ["Ga", 0.5, 0.5, 0.2157], ["Ga", 0.6667, 0.8333, 0.2157], ["Ga", 0.5, 0.0, 0.2157], ["Ga", 0.6667, 0.3333, 0.2157], ["Ga", 0.8333, 0.6667, 0.2157], ["Ga", 0.8333, 0.1667, 0.2157], ["N", 0.1667, 0.6667, 0.229], ["N", 0.3333, 1.0, 0.229], ["N", 0.1667, 0.1667, 0.229], ["N", 0.3333, 0.5, 0.229], ["N", 0.5, 0.8333, 0.229], ["N", 0.5, 0.3333, 0.229], ["N", 0.6667, 0.6667, 0.229], ["N", 0.8333, 1.0, 0.229], ["N", 0.6667, 0.1667, 0.229], ["N", 0.8333, 0.5, 0.229], ["N", 0.0, 0.8333, 0.229], ["N", 1.0, 0.3333, 0.229], ["H", 0.3333, 1.0, 0.2502], ["H", 0.1667, 0.1667, 0.2502], ["H", 0.3333, 0.5, 0.2502], ["H", 0.5, 0.8333, 0.2502], ["H", 0.6667, 0.6667, 0.2502], ["H", 0.6667, 0.1667, 0.2502], ["H", 0.8333, 0.5, 0.2502], ["H", 0.0, 0.8333, 0.2502], ["H", 1.0, 0.3333, 0.2502], ["Ga", 0.2917, 0.9645, 0.9452], ["O", 0.7168, 0.2442, 0.8093], ["O", 0.4039, 0.2237, 0.8822], ["O", 0.6572, 0.8633, 0.6923], ["Ga", 0.3501, 0.8523, 0.697], ["Ga", 0.6939, 0.1798, 0.6391], ["O", 0.7001, 0.1487, 0.7563], ["O", 0.4511, 0.1685, 0.7765], ["Ga", 0.3197, 0.3717, 0.8212], ["O", 0.9038, 0.4454, 0.9213], ["Ga", 0.0393, 0.0941, 0.8009], ["O", 0.4372, 0.9327, 0.8804], ["Ga", 0.4134, 0.5526, 0.936], ["O", 0.2275, 0.6811, 0.7733], ["O", 0.9704, 0.3597, 0.7777], ["O", 0.913, 0.6447, 0.8233], ["O", 0.8457, 0.9209, 0.8684], ["O", 0.3923, 0.4604, 0.7156], ["O", 0.9609, 0.0686, 0.6717], ["O", 0.6364, 0.1979, 0.9103], ["Ga", 0.7842, 0.9888, 0.8405], ["Ga", 0.1713, 0.8206, 0.7638], ["B", 0.5986, 0.9414, 0.6807], ["Ga", 0.8456, 0.8559, 0.9492], ["Ga", 0.3377, 0.1778, 0.7456], ["O", 0.5833, 0.2208, 0.6634], ["O", 0.4698, 0.4467, 0.6228], ["O", 0.9246, 0.5944, 0.883], ["O", 0.465, 0.9646, 0.9583], ["O", 0.1792, 0.0066, 0.7565], ["O", 0.2998, 0.1327, 0.9601], ["O", 0.68, 0.3738, 0.9613], ["O", 0.2031, 0.442, 0.8107], ["O", 0.8943, 0.1789, 0.7154], ["O", 0.3661, 0.1582, 0.6225], ["Ga", 0.1395, 0.2157, 0.6808], ["O", 0.1728, 0.1496, 0.7141], ["O", 0.6048, 0.6421, 0.921], ["Ga", 0.2722, 0.2833, 0.8885], ["O", 0.6543, 0.9241, 0.9128], ["Ga", 0.9005, 0.2891, 0.8125], ["O", 0.9741, 0.695, 0.7592], ["O", 0.1837, 0.8495, 0.6212], ["O", 0.253, 0.4869, 0.7481], ["O", 0.7023, 0.578, 0.723], ["O", 0.3119, 0.8691, 0.7362], ["Ga", 0.329, 0.0795, 0.8057], ["O", 0.5127, 0.0201, 0.6206], ["O", 0.888, 0.3496, 0.6594], ["O", 0.7471, 0.4494, 0.7704], ["O", 0.2933, 0.6712, 0.7071], ["Ga", 0.0136, 0.9546, 0.889], ["O", 0.9968, 0.1286, 0.7655], ["O", 0.4968, 0.5126, 0.8218], ["O", 0.8149, 0.1894, 0.9603], ["O", 0.7129, 0.4813, 0.9093], ["O", 0.2342, 0.1838, 0.8109], ["Ga", 0.8308, 0.999, 0.7003], ["O", 0.7213, 0.6982, 0.7799], ["O", 0.6798, 0.3277, 0.6183], ["Ga", 0.0164, 0.7064, 0.635], ["O", 0.0041, 0.5991, 0.6651], ["Ga", 0.3631, 0.7243, 0.7447], ["O", 0.2822, 0.3181, 0.6568], ["O", 0.93, 0.146, 0.8223], ["O", 0.4672, 0.8494, 0.6658], ["Ga", 0.4942, 0.1286, 0.6939], ["O", 0.4836, 0.2504, 0.7187], ["Ga", 0.5899, 0.3181, 0.8912], ["Ga", 0.6965, 0.7914, 0.8954], ["B", 0.3293, 0.4246, 0.7422], ["O", 0.8232, 0.1557, 0.618], ["B", 0.4132, 0.4412, 0.6522], ["O", 0.9585, 0.9146, 0.8107], ["O", 0.1578, 0.316, 0.9631], ["O", 0.6658, 0.8405, 0.6232], ["Ga", 0.1691, 0.1823, 0.944], ["Ga", 0.8806, 0.2038, 0.7527], ["O", 0.9973, 0.5173, 0.6208], ["Ga", 0.3495, 0.9927, 0.6378], ["Ga", 0.3013, 0.5288, 0.6909], ["O", 0.235, 0.3566, 0.8573], ["O", 0.5295, 0.737, 0.7475], ["O", 0.1592, 0.8145, 0.963], ["O", 0.706, 0.0943, 0.8582], ["Ga", 0.5675, 0.6931, 0.829], ["O", 0.32, 0.9824, 0.6765], ["O", 0.1142, 0.1321, 0.905], ["Ga", 0.5188, 0.8353, 0.9437], ["Ga", 0.3973, 0.7432, 0.8804], ["Ga", 0.0411, 0.0293, 0.7393], ["O", 0.4209, 0.5711, 0.6612], ["O", 0.6858, 0.3537, 0.8572], ["Ga", 0.1638, 0.4762, 0.8476], ["B", 0.8575, 0.5116, 0.9052], ["Ga", 0.8421, 0.5392, 0.7369], ["O", 0.6526, 0.8667, 0.817], ["O", 0.9787, 0.0081, 0.6201], ["Ga", 0.4891, 0.7406, 0.64], ["O", 0.6868, 0.858, 0.963], ["Ga", 0.8702, 0.5054, 0.8504], ["Ga", 0.9448, 0.3461, 0.6956], ["O", 0.0044, 0.0111, 0.9619], ["O", 0.1273, 0.9341, 0.861], ["Ga", 0.8386, 0.015, 0.6384], ["O", 0.5452, 0.0001, 0.7033], ["O", 0.3912, 0.6989, 0.9166], ["O", 0.2532, 0.6528, 0.8572], ["O", 0.8617, 0.8978, 0.7288], ["Ga", 0.5301, 0.3178, 0.6378], ["O", 0.5286, 0.4296, 0.668], ["O", 0.337, 0.6705, 0.6187], ["O", 0.8742, 0.8331, 0.9128], ["O", 0.4057, 0.6686, 0.9655], ["O", 0.3201, 0.3797, 0.9198], ["Ga", 0.1567, 0.4947, 0.7781], ["Ga", 0.5447, 0.4384, 0.7057], ["O", 0.8163, 0.6822, 0.9627], ["Ga", 0.6139, 0.1752, 0.8404], ["O", 0.5524, 0.7256, 0.8671], ["Ga", 0.0524, 0.8416, 0.8274], ["Ga", 0.6211, 0.0419, 0.893], ["O", 0.1244, 0.3785, 0.6892], ["Ga", 0.6924, 0.7393, 0.7451], ["O", 0.2368, 0.9653, 0.9102], ["O", 0.9747, 0.4202, 0.8406], ["O", 0.202, 0.8888, 0.8026], ["Ga", 0.3182, 0.0114, 0.8762], ["Ga", 0.767, 0.295, 0.9408], ["Ga", 0.8319, 0.6305, 0.7879], ["B", 0.9608, 0.4819, 0.6486], ["O", 0.4983, 0.4812, 0.9628], ["O", 0.9032, 0.434, 0.7217], ["O", 0.7095, 0.0518, 0.6636], ["O", 0.3437, 0.3366, 0.7591], ["O", 0.4232, 0.0876, 0.8381], ["Ga", 0.647, 0.2555, 0.7741], ["O", 0.8588, 0.6838, 0.6209], ["Ga", 0.6641, 0.5344, 0.9441]]}, "definitions": "The barrier for holes is the channel's valence edge less the insulator's, and that for electrons is the insulator's conduction edge less the channel's. By our own rule, the glass's valence edge passes over one filled level for every 20 anions, which in oxides usually puts it 0.2 to 0.7 eV under the highest, and with nitrogen can put it further. Its conduction edge passes over up to as many empty levels that are spread over fewer than ten atoms.", "run_times": ["r²SCAN and HSE06 on the channel's crystal (4 atoms): 11 s on 16 vCPUs (Intel Xeon).", "melt, quench and vibrations of the glass with PET-MAD, 6 runs (125 atoms): 2,130 to 3,550 s each on 4 vCPUs (AMD EPYC).", "r²SCAN relaxation of the glass in the DFT code, 6 runs (125 atoms): 171 to 814 s each on 16 vCPUs (AMD EPYC, Intel Xeon).", "levels of the glass in the DFT code, once with HSE06 and twice with dielectric-dependent PBE0, 6 runs (125 atoms): 427 to 790 s each on 16 vCPUs (AMD EPYC, Intel Xeon).", "melt and quench of the insulator on the channel with PET-MAD, 10 runs (307 atoms): 1,586 to 2,294 s each on 16 vCPUs (AMD EPYC).", "r²SCAN relaxation of the stack in the DFT code, 10 runs (397 atoms): 339 to 1,345 s each on 16 vCPUs (Intel Xeon)."]}